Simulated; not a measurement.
{"series": "an adatom's exchange into the top layer, as the face changes (dopant: Be; its sublattice: cation sites; crystal: InN; cover: none)", "what_changes": "the face", "about": "These values are gathered from the members' own records, and the series may have further members that aren't given here. A pair of members is compared in the methods that have both. The methods disagree on it if two put it in opposite orders, each by more than any stated margin, and it's otherwise too close to tell if one is within that margin. Signs are counted likewise. A percentage is null where the mean size is within the margin. Agreement between methods doesn't show that they're right.", "quantities": [{"quantity": "the barrier from the lowest earlier minimum on the surface to the saddle, in eV", "methods_and_checks": ["Plane-wave PAW DFT on slabs in the DFT code, with no zero-point terms. A learned potential proposed the structures, r²SCAN+rVV10 converged them, and any other method is a single point on those. This sort of step hasn't been checked against measurements. Where 17 of our saddles' energies from the gas were set against experiments, mostly for small molecules on silicon and metals, r²SCAN+rVV10 was off by 0.38 eV on average (70% of their mean size), and too low in 16. On the same structures the error was 0.30 eV (55%) in rev-vdW-DF2, 0.28 eV (51%) in RPBE. RPBE has no dispersion term, so can put a state that dispersion binds, as it does a large adsorbed molecule, far too high. The methods' agreement is therefore also counted without it."], "members": [{"member": "(10-10)", "note": "Its own record lists a doubt. The program warned of one of its states in HSE06-D3(BJ).", "r²SCAN+rVV10": 0.67, "HSE06-D3(BJ)": 0.64, "rev-vdW-DF2": 0.74, "RPBE": 0.79}, {"member": "(11-20)", "note": "The program warned of one of its states in HSE06-D3(BJ).", "r²SCAN+rVV10": 0.62, "HSE06-D3(BJ)": 0.74, "rev-vdW-DF2": 0.43, "RPBE": 0.44}], "agreement": {"margin": 0.03, "all methods but RPBE": {"on_each_member's_sign": {"agree": 2, "disagree": 0}, "on_each_pair's_order": {"agree": 0, "disagree": 1}}, "all methods": {"on_each_member's_sign": {"agree": 2, "disagree": 0}, "on_each_pair's_order": {"agree": 0, "disagree": 1}}, "HSE06-D3(BJ) against r²SCAN+rVV10": {"on_each_member's_sign": {"agree": 2, "disagree": 0}, "on_each_pair's_order": {"agree": 0, "disagree": 1}, "mean_difference": 0.045, "mean_absolute_difference_as_percent_of_the_mean_size": 11.6, "mean_absolute_difference_in_changes_between_members_as_percent_of_their_mean_size": 300.0}, "rev-vdW-DF2 against r²SCAN+rVV10": {"on_each_member's_sign": {"agree": 2, "disagree": 0}, "on_each_pair's_order": {"agree": 1, "disagree": 0}, "mean_difference": -0.06, "mean_absolute_difference_as_percent_of_the_mean_size": 20.2, "mean_absolute_difference_in_changes_between_members_as_percent_of_their_mean_size": 520.0}, "RPBE against r²SCAN+rVV10": {"on_each_member's_sign": {"agree": 2, "disagree": 0}, "on_each_pair's_order": {"agree": 1, "disagree": 0}, "mean_difference": -0.03, "mean_absolute_difference_as_percent_of_the_mean_size": 23.3, "mean_absolute_difference_in_changes_between_members_as_percent_of_their_mean_size": 600.0}}}, {"quantity": "the largest rise on the whole way from the reactants to the products, any desorption included, in eV", "methods_and_checks": ["Plane-wave PAW DFT on slabs in the DFT code, with no zero-point terms. A learned potential proposed the structures, r²SCAN+rVV10 converged them, and any other method is a single point on those. This sort of step hasn't been checked against measurements. Where 17 of our saddles' energies from the gas were set against experiments, mostly for small molecules on silicon and metals, r²SCAN+rVV10 was off by 0.38 eV on average (70% of their mean size), and too low in 16. On the same structures the error was 0.30 eV (55%) in rev-vdW-DF2, 0.28 eV (51%) in RPBE. RPBE has no dispersion term, so can put a state that dispersion binds, as it does a large adsorbed molecule, far too high. The methods' agreement is therefore also counted without it."], "members": [{"member": "(10-10)", "note": "Its own record lists a doubt. The program warned of one of its states in HSE06-D3(BJ).", "r²SCAN+rVV10": 0.67, "HSE06-D3(BJ)": 0.64, "rev-vdW-DF2": 0.74, "RPBE": 0.79}, {"member": "(11-20)", "note": "The program warned of one of its states in HSE06-D3(BJ).", "r²SCAN+rVV10": 0.62, "HSE06-D3(BJ)": 0.74, "rev-vdW-DF2": 0.43, "RPBE": 0.44}], "agreement": {"margin": 0.03, "all methods but RPBE": {"on_each_member's_sign": {"agree": 2, "disagree": 0}, "on_each_pair's_order": {"agree": 0, "disagree": 1}}, "all methods": {"on_each_member's_sign": {"agree": 2, "disagree": 0}, "on_each_pair's_order": {"agree": 0, "disagree": 1}}, "HSE06-D3(BJ) against r²SCAN+rVV10": {"on_each_member's_sign": {"agree": 2, "disagree": 0}, "on_each_pair's_order": {"agree": 0, "disagree": 1}, "mean_difference": 0.045, "mean_absolute_difference_as_percent_of_the_mean_size": 11.6, "mean_absolute_difference_in_changes_between_members_as_percent_of_their_mean_size": 300.0}, "rev-vdW-DF2 against r²SCAN+rVV10": {"on_each_member's_sign": {"agree": 2, "disagree": 0}, "on_each_pair's_order": {"agree": 1, "disagree": 0}, "mean_difference": -0.06, "mean_absolute_difference_as_percent_of_the_mean_size": 20.2, "mean_absolute_difference_in_changes_between_members_as_percent_of_their_mean_size": 520.0}, "RPBE against r²SCAN+rVV10": {"on_each_member's_sign": {"agree": 2, "disagree": 0}, "on_each_pair's_order": {"agree": 1, "disagree": 0}, "mean_difference": -0.03, "mean_absolute_difference_as_percent_of_the_mean_size": 23.3, "mean_absolute_difference_in_changes_between_members_as_percent_of_their_mean_size": 600.0}}}, {"quantity": "the reaction energy, in eV", "methods_and_checks": ["Plane-wave PAW DFT on slabs in the DFT code, with no zero-point terms. A learned potential proposed the structures, r²SCAN+rVV10 converged them, and any other method is a single point on those. This sort of step hasn't been checked against measurements. Where 17 of our saddles' energies from the gas were set against experiments, mostly for small molecules on silicon and metals, r²SCAN+rVV10 was off by 0.38 eV on average (70% of their mean size), and too low in 16. On the same structures the error was 0.30 eV (55%) in rev-vdW-DF2, 0.28 eV (51%) in RPBE. RPBE has no dispersion term, so can put a state that dispersion binds, as it does a large adsorbed molecule, far too high. The methods' agreement is therefore also counted without it."], "members": [{"member": "(10-10)", "note": "Its own record lists a doubt. The program warned of one of its states in HSE06-D3(BJ).", "r²SCAN+rVV10": -1.5, "HSE06-D3(BJ)": -1.7, "rev-vdW-DF2": -1.57, "RPBE": -1.74}, {"member": "(11-20)", "r²SCAN+rVV10": -2.13, "HSE06-D3(BJ)": -2.2, "rev-vdW-DF2": -2.3, "RPBE": -2.3}], "agreement": {"margin": 0.03, "all methods but RPBE": {"on_each_member's_sign": {"agree": 2, "disagree": 0}, "on_each_pair's_order": {"agree": 1, "disagree": 0}}, "all methods": {"on_each_member's_sign": {"agree": 2, "disagree": 0}, "on_each_pair's_order": {"agree": 1, "disagree": 0}}, "HSE06-D3(BJ) against r²SCAN+rVV10": {"on_each_member's_sign": {"agree": 2, "disagree": 0}, "on_each_pair's_order": {"agree": 1, "disagree": 0}, "mean_difference": -0.135, "mean_absolute_difference_as_percent_of_the_mean_size": 7.4, "mean_absolute_difference_in_changes_between_members_as_percent_of_their_mean_size": 20.6}, "rev-vdW-DF2 against r²SCAN+rVV10": {"on_each_member's_sign": {"agree": 2, "disagree": 0}, "on_each_pair's_order": {"agree": 1, "disagree": 0}, "mean_difference": -0.12, "mean_absolute_difference_as_percent_of_the_mean_size": 6.6, "mean_absolute_difference_in_changes_between_members_as_percent_of_their_mean_size": 15.9}, "RPBE against r²SCAN+rVV10": {"on_each_member's_sign": {"agree": 2, "disagree": 0}, "on_each_pair's_order": {"agree": 1, "disagree": 0}, "mean_difference": -0.205, "mean_absolute_difference_as_percent_of_the_mean_size": 11.3, "mean_absolute_difference_in_changes_between_members_as_percent_of_their_mean_size": 11.1}}}]}